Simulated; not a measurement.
{"formula": "Pb2Cu(OH)4Cl2", "space_group": "P4mm", "property": "surface energy and band edges", "of": {"face": "(1 0 2)", "terminations": ["Pb, with 2 O at 0.61 Å beneath it as cut", "2 H, with Cl at 0.48 Å beneath it as cut"]}, "method": {"name": "r²SCAN+rVV10 on a slab, with HSE06 for the band edges that are marked so", "program": "dft", "known_error": "Magnets with a gap are untested, and on ten faces of other crystals ionisation energies were on average 0.8 eV too low in r²SCAN and 0.4 eV off in HSE06, and up to 1.7 and 1.1 too low."}, "notes": ["The slab was started in the crystal's magnetic order, and no other was tried at the face.", "The moments are sizes, for each element's outermost atoms, however deep those lie. Each is within a sphere whose radius is about 0.4 of its atom's shortest bond, so a change in that bond at the face changes the value by that alone.", "The cut isn't flat, but goes round some atoms.", "The slab's two sides differ, so its energy and stress are their means, and any pair of numbers is in the order of the terminations.", "The slab's atoms weren't shaken in DFT, so any distortion that orders the orbitals at the face may have been missed. In our tests with a U on six faces whose ions have a choice of orbitals, shaking lowered two surface energies, by 12 and 23%.", "The slab is bare and stoichiometric. A learned potential (PET-OMat) chose its cut and starting positions, from which r²SCAN+rVV10 relaxed it, with its middle held. A reconstruction may have been missed.", "The remaining notes are on the crystal's structure and ground state.", "r²SCAN binds monovalent Cu in oxides too weakly against divalent Cu and the metal, by about 0.1 eV for each Cu atom in our test against measurement. So it makes Cu₂O unstable against CuO and Cu, though the real one is stable. r²SCAN binds monovalent Cu in halides too weakly against divalent Cu and the metal, by 0.3 to 0.5 eV for each Cu atom in our tests against measurement. So it makes the real CuCl, CuBr and CuI unstable, and halides with less Cu too stable.", "Without a U, the gap in r²SCAN+rVV10 of a compound with moments on an open d shell can be several times too narrow.", "r²SCAN+rVV10 can choose the wrong magnetic order, or give one to a crystal that really has none."], "values": {"mean_surface_energy_J_per_m2": 0.49, "ionisation_energy_eV": [5.31, 5.69], "electron_affinity_eV": [3.73, 4.1], "ionisation_energy_hse06_eV": [6.33, 6.79], "electron_affinity_hse06_eV": [2.51, 2.96], "mean_tensile_surface_stress_averaged_over_directions_N_per_m": 0.1, "outer_atoms_move_out_from_slab_middle_A": [{"Pb": -0.09}, {"H": -0.02}], "moment_within_spheres_of_topmost_atoms_μB": [{"Cu": 0.68}, {"Cu": 0.67}], "their_moment_within_spheres_in_the_crystal_μB": [{"Cu": 0.69}, {"Cu": 0.69}]}, "structure": {"cell": {"a": 5.838, "c": 5.455}, "sites": [["Pb", "2c", 0.5, 0, 0], ["Cu", "1a", 0, 0, 0.3008], ["O", "4d", 0.235, 0.235, 0.2415], ["H", "4d", 0.3, 0.3, 0.3902], ["Cl", "1a", 0, 0, 0.7623], ["Cl", "1b", 0.5, 0.5, 0.6938]], "relaxed_in": "r²SCAN+rVV10", "starting_structure": "a measured one from the Crystallography Open Database", "slab": {"atoms": 208, "thickness_A": 19.8, "surface_cell": {"a": 11.68, "b": 14.15, "gamma": 65.6}}}, "ground_state": {"method": "r²SCAN+rVV10", "program": "dft", "energy_above_hull_meV_per_atom": 5, "magnetic_order": "antiferromagnetic"}, "notes_on_the_results": {"notes": ["The cut breaks 10.6 Pb–Cl (3.19 to 3.36 Å), 2.7 Pb–O (2.45 Å) and 1.3 Cu–Cl (2.52 Å) bonds per nm², besides 2.7 H–Cl (2.34 Å) and 1.3 Cu–Cl (2.94 Å) contacts, for the two new faces together.", "The values leave out spin–orbit coupling, which takes the crystal's gap from 1.58 to 1.55 eV, and can move both band edges."]}, "run_times": {"this_property": ["The learned potential PET-OMat, first guess at the structure, which DFT may not use (26 atoms): 16 s on 4 vCPUs (AMD EPYC).", "The learned potential PET-OMat, screening and relaxations of candidate slabs, 10 runs: from 9 s (at most 96 atoms) to 4.9 min (at most 200 atoms, 7 faces) on 16 vCPUs, summing to 22 min.", "r²SCAN+rVV10 single point, 28 runs (spin-polarised): from 10 s (26 atoms, 45 k-points) to 7.8 min (208 atoms, 6 k-points, cell with vacuum) on 16 vCPUs, summing to 60 min.", "r²SCAN+rVV10 single point, 2 runs (26 atoms, spin-polarised): 22 s (40 k-points) and 30 s (36 k-points) on 4 vCPUs.", "r²SCAN+rVV10 single point, 4 runs (208 atoms, spin-polarised, cell with vacuum): from 5.6 min (25 k-points) to 29 min (21 k-points) on 32 vCPUs, summing to 57 min.", "r²SCAN+rVV10 relaxation in a fixed cell, 2 runs (4 k-points, spin-polarised, cell with vacuum, 7 steps): 2.7 min (130 atoms) and 5.4 min (208 atoms) on 16 vCPUs (AMD EPYC).", "r²SCAN+rVV10 single point with band energies (208 atoms, 4 k-points, bands at 10 k-points, spin-polarised, cell with vacuum): 6.8 min on 16 vCPUs (AMD EPYC).", "r²SCAN+rVV10 single point with band energies (26 atoms, 3×3×3 k-mesh, bands at 1 k-point, spin-polarised): 19 s on 4 vCPUs (Intel Xeon).", "HSE06 single point with band energies (26 atoms, 3×3×3 k-mesh, bands at 3 k-points, spin-polarised): 52 s on 16 vCPUs (AMD EPYC).", "HSE06 single point (130 atoms, 2 k-points, spin-polarised, cell with vacuum): 6.9 min on 16 vCPUs (AMD EPYC).", "Together these used 59 vCPU-hours.", "These runs were for 10 cuts of its faces together."]}}